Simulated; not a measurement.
{"formula": "La3Pd2Cu", "space_group": "P2_1/m", "property": "electric field gradients and quadrupole couplings", "method": {"name": "r²SCAN", "program": "our DFT code", "known_error": "In our tests on 74 crystals, none a known magnet or with a U, 83 quadrupole couplings lay typically 10% from the measured ones, but small ones can be far off, and in four salts with nearly degenerate d orbitals Fe's Mössbauer splittings were mostly 1.6 to 3 times too large."}, "notes": ["The gradients are for atoms at rest. Vzz is the tensor's principal value of largest size. A coupling is the size of eQVzz/h, for the isotope's tabulated quadrupole moment Q (Stone, IAEA, INDC(NDS)-0833, 2021). A site's number counts its element's sites in the structure's order.", "The gradients are those of the magnetic state, whose order, uneven filling of the orbitals or slight distortion can give a site a gradient or an asymmetry that the structure's symmetry forbids. Where it makes a site's atoms differ, the largest is given. An NQR line leaves out the hyperfine field of that order, which would split it."], "caution": "Some of these results are doubtful; see the notes after them.", "structure": {"cell": {"a": 5.785, "b": 4.684, "c": 11.374, "beta": 97.48}, "sites": [["La", "2e", 0.0836, 0.25, 0.2901], ["La", "2e", 0.2429, 0.25, 0.9544], ["La", "2e", 0.3847, 0.25, 0.6211], ["Pd", "2e", 0.5512, 0.25, 0.1887], ["Pd", "2e", 0.8521, 0.25, 0.5325], ["Cu", "2e", 0.708, 0.25, 0.8563]], "relaxed_in": "r²SCAN", "starting_structure": "a guess, made by putting other elements into another crystal's structure, and relaxing or resizing it with learned potentials"}, "values": {"sites": {"La1": {"Vzz_1e21_V_per_m2": 8.75, "asymmetry": 0.31, "isotope": "139La", "quadrupole_coupling_size_MHz": 43.6, "highest_NQR_line_MHz": 9.25}, "La2": {"Vzz_1e21_V_per_m2": 4.79, "asymmetry": 0.34, "isotope": "139La", "quadrupole_coupling_size_MHz": 23.9, "highest_NQR_line_MHz": 5.06}, "La3": {"Vzz_1e21_V_per_m2": 7.96, "asymmetry": 0.27, "isotope": "139La", "quadrupole_coupling_size_MHz": 39.7, "highest_NQR_line_MHz": 8.44}, "Pd1": {"Vzz_1e21_V_per_m2": -9.54, "asymmetry": 0.39, "isotope": "105Pd", "quadrupole_coupling_size_MHz": 152, "highest_NQR_line_MHz": 44.4}, "Pd2": {"Vzz_1e21_V_per_m2": 5.14, "asymmetry": 0.92, "isotope": "105Pd", "quadrupole_coupling_size_MHz": 82.1, "highest_NQR_line_MHz": 22.0}, "Cu": {"Vzz_1e21_V_per_m2": -4.4, "asymmetry": 0.58, "Vzz_axis": "along b", "isotope": "63Cu", "quadrupole_coupling_size_MHz": 23.4, "highest_NQR_line_MHz": 12.3}}}, "ground_state": {"method": "r²SCAN", "program": "our DFT code", "energy_above_hull_meV_per_atom": 8, "magnetic_order": "ferromagnetic", "kind_of_order_is_decided_in_this_method": false}, "notes_on_the_results": {"notes": ["By Löwdin's projections, Cu's d orbitals hold 9.71 electrons, and dxy + dx²−y² − (dxz + dyz)/2 − dz² is 0.00, with z along the axis of Vzz. These counts move charge from anions to cations, so they compare only between sites with like neighbours, and to about 0.03 electron. A positive imbalance makes Vzz more positive, but uneven p orbitals, which aren't counted, often outweigh it.", "The gradient at Pd1 and Pd2 is what is left of large parts that cancel. In our repeats of gradients over 0.3 × 10²¹ V/m² that passed our other checks, our DFT code's and VASP's sizes differed by over a quarter at 3 of 36 sites of Pd and 12 of 55 of Pt.", "At La1, La2, La3, Pd1 and Pd2, a coarser mesh of k-points may change the gradient by up to a quarter, or by 0.04 × 10²¹ V/m² where it is small.", "Where the asymmetry is near 1, Vzz's sign and axis say little.", "The remaining notes are on the crystal's structure and ground state.", "Learned potentials relaxed some other structures of this formula and put them higher, and DFT didn't calculate them, so one may still be lower.", "The magnetic order is undecided, since the lowest states are too close to rank with confidence. DFT often gives a metal weak moments that the real one lacks, so this one's may not be real."]}, "run_times": {"this_property": ["Our DFT code, r²SCAN single point with electric field gradients, 2 runs (12 atoms, spin-polarised): 1.9 min (288 k-points) and 4.0 min (616 k-points) on 16 vCPUs (AMD EPYC).", "Our DFT code, r²SCAN single point (12 atoms, 288 k-points, spin-polarised): 2.1 min on 16 vCPUs (AMD EPYC).", "Together these used 2.2 vCPU-hours."]}}